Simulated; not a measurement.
{"title": "A matched pair for the selective deposition of Mo: Mo(NtBu)₂(NMe₂)₂, with aniline as the inhibitor, on TiN(100) and on SiO₂", "precursor": "Mo(NtBu)₂(NMe₂)₂ [bis(tert-butylimido)bis(dimethylamido)molybdenum]", "inhibitor": "aniline", "co-reactant": "H₂ [hydrogen]", "series": ["Selective deposition: each precursor, after aniline, on two surfaces. The first is bare TiN(100), and the second is amorphous SiO₂ with 4.1 OH per nm²", "Selective deposition: Mo(NtBu)₂(NMe₂)₂ [bis(tert-butylimido)bis(dimethylamido)molybdenum], after each inhibitor, on two surfaces. The first is bare TiN(100), and the second is amorphous SiO₂ with 4.1 OH per nm²"], "method": "Plane-wave PAW DFT, on periodic slabs. Learned potentials quenched any glass and proposed the poses and paths, and r²SCAN+rVV10 refined the lowest, so it gives the structures, bond lengths and charges. The other functionals' energies are single points on those structures, with hybrids only where the slab has a gap. A lower pose or path may exist, and only a few sorts of first reaction were searched. On a layer those were up to three sorts at what is left of the surface, and one attack on the inhibitor.", "known_errors": "Such calculations failed our test of whether they predict a measured selectivity. A kinetic rule, which we fixed beforehand, turned their energies into a call of growth on one surface, on the other, or with no selectivity. It was right for 22 of 50 published cases (44%), where always saying “no selectivity” is right for 25. Of the 25 selective cases it got 6 and had 3 backwards, and it called 9 of the other 25 selective. Where all the functionals agreed it was right for 19 of 38. On 24 further cases it got 11, as does that same guess. This tests the slabs, the energies and that rule together, and says nothing of any one energy's accuracy. The simpler comparisons of rates that are given here weren't tested themselves, and neither they nor the methods' agreement should be read as a forecast of whether or where a film grows. Each surface is one small, ideal patch, which is taken to stay as it is. A rate is that of the most reactive site that was found, however scarce, so a face with few such sites can seem as reactive as one with many. Steps, grain boundaries, dirt, later reactions, the precursor's decomposition in the gas and the growth of nuclei are left out, so a ratio of first steps' rates isn't a film's selectivity. This method's transition states missed our check against measurements: r²SCAN+rVV10 put 18 of 19, mostly of small molecules on silicon and metals, lower against the gas than experiments do, and was off by 0.38 eV on average (76% of their mean size, or 3.7 decades in a rate at 250 °C), and rev-vdW-DF2 by 0.30 eV (59%). A second check judged r²SCAN+rVV10's mean errors by pass marks that we fixed beforehand. Its measurements are mostly of small molecules, and its desorptions mostly of weakly bound ones, near 200 K. The 55 free-energy barriers to desorption from metals were 22% off, mostly too high, which passes, but is no better than guessing one value for all (rev-vdW-DF2 was 30% off, mostly too low, and misses). Without Au and Ag r²SCAN+rVV10's error is 32%, which would miss. The 31 on bare oxides and graphite were 18% off, which passes (rev-vdW-DF2 was 29% off, and misses). The 20 prefactors of desorption were 1.5 decades off, mostly too high, which only just passes, but is no better than guessing one value for all. The 16 free-energy barriers to a first reaction on metals were 26% off, mostly too low, which misses (rev-vdW-DF2 was 26% off, mostly too low, and misses). The 14 free-energy barriers to a layer's decomposition on metals were 51% off, mostly too high, which misses, and is no better than guessing one value for all (rev-vdW-DF2 was 50% off, and misses). The worst was four times too high, in a perfect layer that left its fragments no free site, and 3 more layers gave no value. The 10 chances that a precursor reacts at a collision were 4.2 decades off, too high in 8, which misses, and is no better than guessing one value for all (rev-vdW-DF2 was 4.0 decades off, too high in 8, and misses). About half of those references are our estimates from the dose that saturates a face, whereas the calculation is for its best site. The 12 chances that H₂ or CH₄ reacts at a collision with a metal were 1.6 decades off, too high in 12, which passes (rev-vdW-DF2 was 1.0 decades off, too high in 10, and passes). The 43 full layers' densities were 27% off, which misses. On metals the outcome was right for 42 of 43 molecules that react on heating, and 18 of 27 that leave whole, which misses. Another 5 of its slowest cases hadn't ended. No rate was checked for a precursor of Mo, Ru or Hf, on a native oxide, or for any precursor on a layer. The SiO₂ slab isn't in its lowest form. The values here count from the slab as it was prepared, unless they say otherwise.", "definitions": "Energies are electronic ones, in eV, with no zero-point term. A binding energy, a top and a reaction energy count from the surface and the molecule apart, and are negative where they lie lower. A reaction's top is its highest saddle, or what stands in for one, and its products may lie higher still. Its barrier is that top above the whole molecule's bound state, as it's given. No barrier was searched between that state and the gas or a path's start, so the desorption barrier is taken as the binding's size. A reaction's values are those of the site where its path was followed, and its product may lie lower at another. A table of the fastest reaction's rates takes each method's own fastest at each temperature. But on a layer each reaction's way in from the gas was followed too, and gives the top where it's the harder step. A layer's loss counts from the intact layer, with any co-reactant apart. It's that of one of the better-held molecules, so a weaker one may go sooner, and the last ones later. A method that has no value for it is given r²SCAN+rVV10's in the fates. Those and the uptakes are a freshly dosed layer's, before any co-reactant. A star marks what is bound to the surface, and ·H a molecule or ligand that has taken up a hydrogen.", "rates": {"about": "Rates are by transition-state theory, from each named method's energies on r²SCAN+rVV10's structures, with a value for each temperature. The spread is the range of the methods' logarithms. rev-vdW-DF2 and optB88-vdW are close kin, so their agreement shows little. Gases are ideal, with their translation, rigid rotation, symmetry number and spin. Calculated vibrations are r²SCAN+rVV10's harmonic ones, of the whole molecule and of the surface's light atoms that it engages. A small imaginary one counts as real, and any under 50 cm⁻¹ is raised to that. Estimated vibrations come from a rule of ours, which turns a gas's rigid motions into soft vibrations and is fitted to calculated ones, so their prefactors are only typical ones. On 919 calculated states, most of them outside that fit, it misses the free energy's thermal part by 12% on average (about 13-fold in a rate at 280 °C), and by far more with bulky ligands, so it's shifted to match a like calculated state where there is one. For a bulky precursor that is bonded or reacting on an insulator's layer, that shift instead comes from fits of ours to how tightly its structure is held, made on about 4,000 calculated states. With each face left out in turn, they miss those states' thermal part by 5% on average (about threefold in a rate at 250 °C). They're less sure in the most crowded states, and at a top that is no saddle. On a conductor's layer the same fits are used, and are less sure, since they were made on insulators. They're corrected there by half of their mean miss on the clean face, for that precursor or else for others. Every site is taken to cover 0.2 nm², to match the calculated one, to ignore its neighbours and to trap each molecule that strikes it while it's empty. Desorption follows from that by detailed balance. “At once” marks a constant over kT/h, about 10¹³ s⁻¹, where this theory fails and no spread is given. A reaction's rate is how fast an unreacted site is converted for good, if that were its only reaction. A product can fall back until its by-product leaves, or until a further step uses it up, which is assumed to take a second. Only the time that a site spends unreacted is counted, so a rate can exceed that step's. A reaction with no barrier, whose product lies below the bound molecule, is taken straight from the gas, with no wait as that molecule, so its rate is an upper limit. A layer's group that leaves as a molecule counts as lost only once it's in the gas. An H atom that splits off an arriving molecule on a metal is assumed not to return. The rate includes the wait for a molecule, so it can't exceed the collisions, and methods that all reach that limit may still differ on the barrier. Tunnelling, other conformers and a weakly bound molecule's free gliding are left out, so the spread isn't the whole error. These are single steps on an ideal face, and not rates of growth.", "celsius": [150, 250, 350], "pressures_Pa": {"precursor": 10, "inhibitor": 100, "co-reactant": 100}}, "surfaces": {"TiN(100)": {"is": "bare TiN(100)", "work_function_eV": {"r²SCAN+rVV10": 2.78}}, "SiO₂": {"is": "amorphous SiO₂ with 4.1 OH per nm²", "note": "This is one patch of 1.5 nm² of one glass, whose sites differ from each other and from other patches'. It has strained small rings, and hollows about 5 Å deep.", "slab's_band_edges_from_the_vacuum_eV": {"r²SCAN+rVV10": {"highest_filled": -8.15, "lowest_empty": -1.93}, "HSE06-D3(BJ)": {"highest_filled": -9.09, "lowest_empty": -1.75}}}}, "precursor_on_the_clean_surfaces": {"TiN(100)": {"cell": "1.78 nm², 160 atoms before the gas, 3×3 k-points and 510 eV", "whole_molecule": {"held_by": "4 bonds between its N and the face's Ti and 1 bond between its Mo and the face's N", "shortest_distances_Å": {"its N to the face's Ti": 1.93, "its Mo to the face's N": 2.06}, "its_most_stretched_bond": "Mo–N, by 16%", "bader_charge_of_the_bound_molecule_e": -1.49, "binding_energy_eV": {"r²SCAN+rVV10": -4.38, "rev-vdW-DF2": -3.51, "optB88-vdW": -3.94, "spread": "0.87 eV (20%)"}, "vibrations": "calculated", "desorption": {"log10_prefactor_per_second_at_250_C": 24.7, "log10_rate_constant_per_second": {"r²SCAN+rVV10": [-26.5, -16.7, -10.1], "rev-vdW-DF2": [-16.2, -8.3, -3.0], "optB88-vdW": [-21.3, -12.5, -6.5], "spread": [10.3, 8.4, 7.1]}}}, "fastest_reaction_by_r²SCAN+rVV10_at_250_C": {"equation": "Mo(NtBu)₂(NMe₂)₂ → Mo(NtBu)₂(NMe₂)* + NMe₂*", "doubts": ["Some of these results are doubtful; see the notes after them."], "sort": "scission of its Mo–NMe₂ bond", "lengths_at_its_top_Å": {"Mo–N, parting": 3.7}, "bader_charge_of_the_gas's_atoms_at_its_end_e": -1.53, "reaction_energy_eV": {"r²SCAN+rVV10": -4.17, "rev-vdW-DF2": -3.3, "optB88-vdW": -3.75, "spread": "0.87 eV (21%)"}, "vibrations": "calculated", "log10_prefactor_per_second_at_250_C": 13.6, "notes_on_the_results": {"doubts": ["By r²SCAN+rVV10 at 250 °C its product mostly falls back, so its rate rests on the assumed further step, and would be higher if that is quicker."]}}, "other_reactions": [{"equation": "Mo(NtBu)₂(NMe₂)₂ → C₁₂H₂₉MoN₄* + H*, by C–H scission, with the H going to the face's N", "doubts": ["Some of these results are doubtful; see the notes after them."], "r²SCAN+rVV10": {"reaction_energy_eV": -2.49}, "notes_on_the_results": {"doubts": ["At 250 °C its product mostly falls back.", "Its product is only a shoulder just past the saddle, and no settled form of it was found."]}}]}, "SiO₂": {"cell": "1.45 nm², 101 atoms before the gas, 1×1 k-points and 540 eV", "whole_molecule": {"held_by": "2 hydrogen bonds between its N and the face's H", "shortest_distances_Å": {"its N to the face's H": 1.77}, "bader_charge_of_the_bound_molecule_e": 0.15, "binding_energy_eV": {"r²SCAN+rVV10": -1.36, "rev-vdW-DF2": -1.24, "optB88-vdW": -1.6, "HSE06-D3(BJ)": -1.43, "ωB97M-V": -1.3, "spread": "0.36 eV (26%)"}, "vibrations": "calculated", "desorption": {"log10_prefactor_per_second_at_250_C": 21.2, "log10_rate_constant_per_second": {"r²SCAN+rVV10": [6.0, 8.9, 10.9], "rev-vdW-DF2": [7.5, 10.1, 11.9], "optB88-vdW": [6.6, 8.9], "HSE06-D3(BJ)": [5.2, 8.3, 10.3], "ωB97M-V": [6.7, 9.5, 11.4]}}}, "fastest_reaction_by_r²SCAN+rVV10_at_250_C": {"equation": "O–H* + Mo(NtBu)₂(NMe₂)₂ → O–Mo(NtBu)₂(NMe₂)* + HNMe₂", "doubts": ["Some of these results are doubtful; see the notes after them."], "sort": "exchange of its NMe₂ with the face's O–H", "reaction_energy_with_the_by_product_in_the_gas_eV": {"r²SCAN+rVV10": -1.48, "rev-vdW-DF2": -1.34, "optB88-vdW": -1.65, "HSE06-D3(BJ)": -1.62, "ωB97M-V": -1.53, "spread": "0.31 eV (21%)"}, "desorption_barrier_of_the_by_product_eV": {"r²SCAN+rVV10": 0.76, "rev-vdW-DF2": 0.64, "optB88-vdW": 0.73, "HSE06-D3(BJ)": 0.6, "ωB97M-V": 0.75, "spread": "0.16 eV (21%)"}, "vibrations": "calculated", "notes_on_the_results": {"doubts": ["No barrier was found on the path to its product, so its rate is an upper limit."]}}, "other_reactions": [{"equation": "O–H* + Mo(NtBu)₂(NMe₂)₂ → O–Mo(NtBu)(NHtBu)(NMe₂)₂*", "doubts": ["Some of these results are doubtful; see the notes after them."], "r²SCAN+rVV10": {"reaction_energy_eV": -1.75}, "notes_on_the_results": {"doubts": ["At 250 °C its product mostly falls back.", "Another proposed path, which might be lower, came to nothing in DFT."]}}]}}, "inhibitor_on_the_clean_surfaces": {"TiN(100)": {"cell": "1.16 nm², 104 atoms before the gas, 3×3 k-points and 510 eV", "whole_molecule": {"held_by": "1 bond between its N and the face's Ti", "shortest_distances_Å": {"its N to the face's Ti": 2.37}, "bader_charge_of_the_bound_molecule_e": -0.05, "binding_energy_eV": {"r²SCAN+rVV10": -1.35, "rev-vdW-DF2": -1.16, "optB88-vdW": -1.31, "spread": "0.19 eV (14%)"}, "vibrations": "calculated", "desorption": {"log10_prefactor_per_second_at_250_C": 17.6, "log10_rate_constant_per_second": {"r²SCAN+rVV10": [2.8, 5.7, 7.6], "rev-vdW-DF2": [5.0, 7.5, 9.1], "optB88-vdW": [3.2, 6.0, 7.9], "spread": [2.2, 1.8, 1.5]}}}, "fastest_reaction_by_r²SCAN+rVV10_at_250_C": {"equation": "aniline → NHPh* + H*, by N–H scission, with the H going to the face's N", "doubts": ["Some of these results are doubtful; see the notes after them."], "sort": "scission of its N–H bond at the face's N", "lengths_at_its_top_Å": {"N–H, parting": 1.37, "H–N, forming": 1.25}, "bader_charge_of_the_gas's_atoms_at_its_end_e": -0.31, "reaction_energy_eV": {"r²SCAN+rVV10": -0.71, "rev-vdW-DF2": -0.42, "optB88-vdW": -0.57, "spread": "0.29 eV (41%)"}, "vibrations": "calculated and estimated", "log10_prefactor_per_second_at_250_C": 12.7, "notes_on_the_results": {"doubts": ["By r²SCAN+rVV10 at 250 °C its H could return within a second, so its rate holds only if that H is carried off."]}}, "other_reactions": [{"equation": "aniline → C₆H₆N* + H*, by C–H scission, on the face's metal atoms", "doubts": ["Some of these results are doubtful; see the notes after them."], "r²SCAN+rVV10": {"reaction_energy_eV": -0.55}, "notes_on_the_results": {"doubts": ["Its reaction energy is that of a lower form of the product, to which no way was calculated."]}}, {"equation": "aniline → C₆H₆N* + H*, by C–H scission, with the H going to the face's N", "r²SCAN+rVV10": {"reaction_energy_eV": -0.03}, "notes_on_the_results": {"doubts": ["At 250 °C its product mostly falls back."]}}]}, "SiO₂": {"cell": "1.45 nm², 101 atoms before the gas, 1×1 k-points and 540 eV", "whole_molecule": {"held_by": "1 hydrogen bond between its N and the face's H", "shortest_distances_Å": {"its N to the face's H": 1.73}, "bader_charge_of_the_bound_molecule_e": 0.11, "binding_energy_eV": {"r²SCAN+rVV10": -1.13, "rev-vdW-DF2": -1.03, "optB88-vdW": -1.3, "HSE06-D3(BJ)": -1.16, "ωB97M-V": -1.17, "spread": "0.27 eV (24%)"}, "vibrations": "calculated", "desorption": {"log10_prefactor_per_second_at_250_C": 17.4, "log10_rate_constant_per_second": {"r²SCAN+rVV10": [7.5, 9.0], "rev-vdW-DF2": [6.3, 8.5, 9.9], "optB88-vdW": [5.8, 7.7], "HSE06-D3(BJ)": [7.2, 8.8], "ωB97M-V": [7.1, 8.7]}}}, "fastest_reaction_by_r²SCAN+rVV10_at_250_C": {"equation": "OH* + aniline → NHPh* + H₂O", "doubts": ["Some of these results are doubtful; see the notes after them."], "sort": "condensation of its N–H with the face's O–H group", "lengths_at_its_top_Å": {"N–H, parting": 1.34, "O–H, parting": 1.34, "Si–N, forming": 1.85, "H–O, forming": 1.18}, "desorption_barrier_of_the_by_product_eV": {"r²SCAN+rVV10": 0.5, "rev-vdW-DF2": 0.38, "optB88-vdW": 0.46, "HSE06-D3(BJ)": 0.39, "ωB97M-V": 0.47, "spread": "0.12 eV (24%)"}, "vibrations": "calculated", "log10_prefactor_per_second_at_250_C": 11.8, "notes_on_the_results": {"doubts": ["An approximate top stands in for its transition state, so its rate is rough.", "Its top is a saddle that a separate search of ours found, and wasn't converged again here."]}}, "other_reactions": [{"equation": "aniline → NHPh* + H*, by N–H scission, opening one of the face's Si–O bonds", "r²SCAN+rVV10": {"reaction_energy_eV": -0.46}, "notes_on_the_results": {"doubts": ["At 250 °C its product mostly falls back."]}}]}}, "inhibitor_layers": {"TiN(100)": {"form": "a layer of C₆H₆N from aniline, held by N–Ti bonds (aniline → C₆H₆N* + ½ H₂)", "doubts": ["Some of these results are doubtful; see the notes after them."], "molecules_in_the_cell": 8, "height_Å": 6.5, "bonds_to_the_face": {"N–Ti": {"for_each_molecule": 1.0, "mean_Å": 1.97}}, "share_of_the_face_hidden_from_above": 0.92, "widest_opening_from_above_Å": 0.9, "widest_opening_with_one_missing_Å": 2.0, "energy_of_adding_the_first_eV": {"r²SCAN+rVV10": -1.27, "rev-vdW-DF2": -0.99, "optB88-vdW": -1.19, "spread": "0.28 eV (22%)"}, "loss_by_H₂": {"equation": "C₆H₆N* + H₂ → aniline + H*", "note": "In r²SCAN+rVV10 its top is crossed far faster than this, and the rate is set by the escape of what leaves.", "reaction_energy_with_the_by_product_adsorbed_eV": {"r²SCAN+rVV10": -0.02, "rev-vdW-DF2": 0.06, "optB88-vdW": 0.09, "spread": "0.11 eV"}, "reaction_energy_with_the_by_product_in_the_gas_eV": {"r²SCAN+rVV10": 1.66, "rev-vdW-DF2": 1.6, "optB88-vdW": 1.86, "spread": "0.26 eV (16%)"}, "vibrations": "calculated", "log10_rate_per_molecule_per_second": {"r²SCAN+rVV10": [-11.3, -7.4, -4.8], "rev-vdW-DF2": [-10.7, -6.9], "optB88-vdW": [-13.8, -9.4, -6.5]}}, "notes_on_the_results": {"doubts": ["The program warned of the cell with 4 molecules (density in vacuum).", "The program warned of the cell with 5 molecules (density in vacuum).", "The program warned of the cell with 6 molecules (density in vacuum).", "The program warned of the cell with 7 molecules (density in vacuum).", "The program warned of the cell with 8 molecules (density in vacuum).", "The program warned of the cell with 9 molecules (density in vacuum).", "The program warned of the layer with a hole (density in vacuum)."]}}, "SiO₂": {"form": "a layer of C₆H₆N from aniline, held by N–Si bonds, in place of some of the face's OH (aniline + OH* → C₆H₆N* + H₂O)", "molecules_in_the_cell": 5, "molecules_per_nm2": 3.4, "bonds_to_the_face": {"N–Si": {"mean_Å": 1.7}}, "hydrogen_bonds": {"the face's O–H to its N": {"for_each_molecule": 0.2, "mean_Å": 1.78}, "its N–H to the face's O": {"for_each_molecule": 0.2, "mean_Å": 2.17}}, "share_of_the_face_hidden_from_above": 0.81, "widest_opening_from_above_Å": 3.2, "widest_opening_with_one_missing_Å": 4.3, "energy_of_adding_the_first_eV": {"r²SCAN+rVV10": 0.11, "rev-vdW-DF2": 0.12, "optB88-vdW": -0.07, "HSE06-D3(BJ)": -0.05, "ωB97M-V": 0.0, "spread": "0.19 eV (173%)"}, "notes_on_the_results": {"doubts": ["By r²SCAN+rVV10 this form wouldn't be taken up in 100 s at 100 Pa and then stay for a second, between 100 and 300 °C, so the layer may not form.", "At 200 °C, with the inhibitor at 100 Pa and what it gives off at 0.1 Pa, this layer's free energy is about 0.4 eV a cell above that of a layer of 1 molecule, by r²SCAN+rVV10 and a lone molecule's thermal terms. So it would fill only with more of the inhibitor, or less of that gas."]}}}, "precursor_on_a_full_layer": {"TiN(100)": {"cell": "1.78 nm², with 264 atoms in the slab and its layer, 2×2 k-points and a cutoff of 510 eV", "not_searched": ["The clean face's reaction Mo(NtBu)₂(NMe₂)₂ → C₁₂H₂₉MoN₄* + H*, by C–H scission, with the H going to the face's N wasn't searched here."], "whole_molecule": {"held_by": "no bond or hydrogen bond, going by distances", "shortest_distances_Å": {"its H to an inhibitor's H": 2.27}, "height_of_its_Mo_above_the_undisturbed_layer's_highest_heavy_atom_Å": 4.3, "bader_charge_of_the_bound_molecule_e": 0.01, "binding_energy_eV": {"r²SCAN+rVV10": -0.71, "rev-vdW-DF2": -0.62, "optB88-vdW": -0.94, "spread": "0.32 eV (45%)"}, "vibrations": "estimated", "desorption": {"log10_rate_constant_per_second": {"r²SCAN+rVV10": [12.5, "at once", "at once"], "rev-vdW-DF2": ["at once", "at once", "at once"], "optB88-vdW": [9.8, 11.7, 13.0]}}}}, "SiO₂": "It wasn't calculated, since this layer isn't shown to stay at any of these temperatures, by any of the methods."}, "precursor_on_a_layer_with_one_molecule_missing": {"TiN(100)": {"cell": "1.78 nm², with 251 atoms in the slab and its layer, 2×2 k-points and a cutoff of 510 eV", "not_searched": ["The clean face's reaction Mo(NtBu)₂(NMe₂)₂ → C₁₂H₂₉MoN₄* + H*, by C–H scission, with the H going to the face's N wasn't searched here."], "whole_molecule": {"held_by": "no bond or hydrogen bond, going by distances", "shortest_distances_Å": {"its H to an inhibitor's H": 2.08}, "bader_charge_of_the_bound_molecule_e": -0.02, "binding_energy_eV": {"r²SCAN+rVV10": -0.74, "rev-vdW-DF2": -0.63, "optB88-vdW": -1.02, "spread": "0.39 eV (53%)"}, "vibrations": "estimated", "desorption": {"log10_rate_constant_per_second": {"r²SCAN+rVV10": [12.3, "at once", "at once"], "rev-vdW-DF2": ["at once", "at once", "at once"], "optB88-vdW": [8.9, 11.0, 12.4]}}}, "fastest_reaction_by_r²SCAN+rVV10_at_250_C": {"equation": "[C₆H₅N]H* + Mo(NtBu)₂(NMe₂)₂ → [C₆H₅N]Mo(NtBu)₂(NMe₂)* + HNMe₂, where the inhibitor's group is in square brackets", "sort": "an attack at the inhibitor's own N–H", "lengths_at_its_top_Å": {"N–H, parting": 1.3, "H–N, forming": 1.27, "Mo–N, forming": 3.95}, "reaction_energy_with_the_by_product_in_the_gas_eV": {"r²SCAN+rVV10": 1.54, "rev-vdW-DF2": 1.79, "optB88-vdW": 1.36, "spread": "0.43 eV (28%)"}, "vibrations": "estimated", "log10_prefactor_per_second_at_250_C": 11.0, "notes_on_the_results": {"doubts": ["In DFT its products didn't keep the equation's bonds while they lay together on the surface, so only their energy apart is given."]}}}, "SiO₂": "It wasn't calculated, since this layer isn't shown to stay at any of these temperatures, by any of the methods."}, "comparison": {"about": "These are calculated steps on ideal slabs, and no forecast of whether or where a film grows, even where the methods agree. A rule that we built on such steps called 22 of 50 published cases of selective deposition rightly (44%), where always saying “no selectivity” gets 25. What follows comes from the same states as the rates above. The precursor's uptake is how often an empty site gains it for at least a second. Where the bound molecule stays that long, every collision is assumed to count, less any that a calculated saddle before that state turns back. Otherwise it's the collisions times the chance of its likeliest reaction that leaves its central atom there. It has a range where a product can fall back or carry that atom off, or where the whole molecule, if it ignored its neighbours, would fill most sites but leaves within a second, as the further step that uses that state up takes a second or no time. Where r²SCAN+rVV10 has a by-product leave within that second, its calculated exit is the further step, and gives no range. By our own criterion the inhibitor stays where a lone molecule takes the layer's form within 100 s at 100 Pa, and then can't return to the gas within a second. A form that loses an H to a metal, or an acidic one to a bare metallic nitride's N or a metal's adsorbed O (whose hop to the metal is assumed), stays instead unless it's over 0.2 eV uphill in free energy, with that H adsorbed or gone as H₂ at 0.1 Pa, and always where we lack the H's energy. The layer is then taken to be complete, unless heat removes one of its molecules, or takes one over the top of a scission on a metal (other than a β hydrogen's), within a second, which may only thin it, and the precursor then has no rate. Nor has it where a form that wouldn't last crosses such a top, or loses one of two fragments other than H, sooner than it returns to the gas. Otherwise, where no form stays the surface is taken to be clean, though a few molecules may still break there, and where only another form does, whose layer wasn't calculated, the precursor has no rate. A layer is full by our own cut-off on what a further molecule gains, and a missing molecule's site is as it was before the inhibitor came. Further bonds, cross-links and reactions of a molecule's leftover ligands are left out, and only a few sorts of loss were searched. A form that has given off a by-product is assumed not to return, though on a hydroxylated oxide it might, by taking a neighbouring OH's proton.", "the_inhibitor's_fate": {"TiN(100)": {"note": "These leave out its decomposition, which has no calculated rate.", "r²SCAN+rVV10": ["stays unless it decomposes", "stays unless it decomposes", "stays unless it decomposes"], "rev-vdW-DF2": ["stays unless it decomposes", "stays unless it decomposes", "stays unless it decomposes"], "optB88-vdW": ["stays unless it decomposes", "stays unless it decomposes", "stays unless it decomposes"]}, "SiO₂": {"r²SCAN+rVV10": ["reacts too slowly to stay", "reacts too slowly to stay", "reacts too slowly to stay"], "rev-vdW-DF2": ["reacts too slowly to stay", "reacts too slowly to stay", "reacts too slowly to stay"], "optB88-vdW": ["reacts too slowly to stay", "reacts too slowly to stay", "reacts too slowly to stay"], "HSE06-D3(BJ)": ["reacts too slowly to stay", "reacts too slowly to stay", "reacts too slowly to stay"], "ωB97M-V": ["reacts too slowly to stay", "reacts too slowly to stay", "reacts too slowly to stay"]}}, "log10_of_the_precursor's_uptake_on_TiN(100)_over_that_on_SiO₂": {"without the inhibitor": {"r²SCAN+rVV10": [0.0, 0.0, 0.0], "rev-vdW-DF2": [0.0, 0.0, 0.0], "optB88-vdW": [0.0, 0.0, 0.0], "spread": [0.0, 0.0, 0.0]}}, "at_250_C": {"the inhibitor": "By r²SCAN+rVV10, on TiN(100) the inhibitor stays unless it decomposes, and on SiO₂ it reacts too slowly to stay. On TiN(100) the layer's form lasts only if the H that it loses is carried off. On TiN(100) no rate is given for the layer's loss by heat. On SiO₂ the inhibitor would react in about 10^4.9 s, so a longer dose or a slightly lower barrier would leave some of it. On SiO₂ the inhibitor's own barrier is rough, as its top is no saddle.", "without the inhibitor": "By r²SCAN+rVV10, on TiN(100) the precursor binds by 4.4 eV and stays, and is assumed to be taken up at every collision, which is an upper limit, as any barrier on its way in is left out. On SiO₂ the precursor is taken up by reacting (O–H* + Mo(NtBu)₂(NMe₂)₂ → O–Mo(NtBu)₂(NMe₂)* + HNMe₂), at about 10^4 s⁻¹. On SiO₂ DFT didn't search for a barrier on the way to that path's start, so the rate may be too high. Its calculated uptake is within tenfold on the two by all 3 methods. It's over 1 s⁻¹ on both by all 3 methods."}}, "run_times": {"about": "Measured hours of all the calculations that this pair draws on, most of which other records share. A card is a GPU.", "programs": ["dft", "dft", "PET-MAD-S 1.6.0", "simple-dftd3 1.7"], "r²SCAN+rVV10": {"core_hours": 2301.73}, "rev-vdW-DF2": {"core_hours": 200.72}, "optB88-vdW": {"core_hours": 175.77}, "HSE06-D3(BJ)": {"core_hours": 2.69, "card_hours": 0.13}, "ωB97M-V": {"core_hours": 6.92, "card_hours": 0.24}, "searches, and other runs": {"core_hours": 867.78, "card_hours": 0.25}}}